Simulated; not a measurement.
{"formula": "Na2TlGaSe4", "space_group": "I-42m", "property": "spin–orbit splittings at the band edges", "method": {"name": "r²SCAN with spin–orbit coupling", "program": "dft", "known_error": "In our tests on 11 semiconductors with no atom heavier than tellurium, r²SCAN's split-off energies were typically 5% under the measured ones (in Carrier and Wei, arXiv:cond-mat/0403409), while its gaps are usually too narrow, and its spin splittings have had only one test against measurement (Sakano et al., arXiv:1205.3005)."}, "notes": ["The bands, and so the gap, were made self-consistent with spin–orbit coupling, with no atom moved.", "Coordinates of k are in the reciprocal axes of the conventional cell.", "The remaining notes are on the crystal's structure and ground state.", "The gap in r²SCAN+rVV10 is typically 20 to 30% too narrow, by our tests."], "values": {"r²SCAN_gap_without_the_coupling_eV": 1.48, "r²SCAN_gap_with_the_coupling_eV": 1.46, "valence_top_at": "near k = (0.22, 0.22, 0.01)", "conduction_bottom_at": "near k = (0.02, 0, 0.54)", "valence_spin_splitting_meV": 22, "conduction_spin_splitting_meV": 2}, "structure": {"cell": {"a": 7.591, "c": 6.701}, "sites": [["Na", "4c", 0, 0.5, 0], ["Tl", "2a", 0, 0, 0], ["Ga", "2b", 0, 0, 0.5], ["Se", "8i", 0.1795, 0.1795, 0.2786]], "relaxed_in": "r²SCAN+rVV10", "starting_structure": "a calculated one from the Alexandria database"}, "ground_state": {"method": "r²SCAN+rVV10", "program": "dft", "energy_above_hull_meV_per_atom": 19, "magnetic_order": "none"}, "notes_on_the_results": {"notes": ["Without the coupling, neither edge is a threefold level that lies clear of the other bands, so no split-off energy is given.", "Spins at the valence edge: the band's two branches lie 22 meV apart. The edge is a valley away from the k-points at which time reversal makes them meet, so it has no linear coefficient. Of such points the band comes nearest to the edge at the zone-boundary point k = (1, 0, 0), 109 meV lower, near which its branches part by 2αk, with α of 0.07 eV Å across [0 0 1] and next to nothing along it.", "Spins at the conduction edge: the band's two branches lie 2.3 meV apart. The edge is a valley away from the k-points at which time reversal makes them meet, so it has no linear coefficient."]}, "run_times": {"this_property": ["r²SCAN single point, 2 runs (8 atoms): 10 s (45 k-points) and 16 s (192 k-points) on 4 vCPUs (Intel Xeon).", "r²SCAN single point with band energies, 2 runs (8 atoms, 45 k-points): 14 s (bands at 36 k-points) and 14 s (bands at 20 k-points) on 4 vCPUs (Intel Xeon).", "r²SCAN+SOC single point with band energies (8 atoms, 45 k-points, with a search for the band edges over many further k-points): 25 s on 16 vCPUs (Intel Xeon).", "Together these used 10 vCPU-minutes."]}}